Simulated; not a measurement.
{"material": "amorphous La₂Si₂O₇ on GaN", "family": "amorphous insulators on GaN and silicon carbide", "design": {"channel": "GaN", "host": "Si", "guest": "La", "share": 0.5, "nitrogen": 0}, "what": "one cell of amorphous La₂Si₂O₇", "formula": "La18O63Si18", "method": "Quenched from the melt with the learned potential PET-MAD, which also gave the vibrations, and relaxed with its cell in r²SCAN (our DFT code). The gap with vibrations is from one snapshot, so its difference from the gap at rest is noisy. A gap is at Γ. It passes over one filled level for every 20 anions, and up to as many empty ones that are spread over fewer than ten atoms. The optical permittivity is from r²SCAN in VASP.", "check_against_measurements": {"summary": "Barriers for holes were compared with 18 photoemission values from three groups, mostly of simple oxides on GaN. A change of insulator within one group's values was 0.63 eV off, against 1.03 eV for predicting no change, but among the metal oxides alone it was hardly better than predicting no change. Barriers for electrons failed the same check (1.6 eV off, no better than no change), and oxynitrides, the interface's own dipole and the other properties are unchecked.", "properties": {"barrier for holes": {"bar": "missed, with an error in a change of 0.63 eV, where 0.5 was allowed and predicting no change gives 1.03", "least_change_taken_as_resolved": "0.65 eV"}}, "failed": {"barrier for electrons": "an error in a change of 1.63 eV, against a bar of 0.50 and 1.60 for predicting no change"}}, "known_limit": "Against 12 measured cases on GaN and SiC, ten of this method's conduction edges were within about 0.8 eV, as often high as low. MgO's was about 3 eV too low, and that of an oxide of Al and Ti 1.5 eV too high. So a change in the barrier for electrons between insulators was no better than predicting none.", "caveats": ["By our own rule, a cell is partly crystallised if its cations' strongest Bragg peak is over half a perfect crystal's. Glassy ones have 0.15 to 0.4 of it, and some lie between.", "The hybrid's gaps of these glasses can miss those of real films by about 2 eV either way. Silica's is 9.9 eV against a measured 8.9 (Afanas'ev and Stesmans, 2000), and MgO's barriers on GaN are 2.3 eV for holes and 0.1 for electrons, against a measured 1.2 and 2.8 (Supardan and colleagues, 2019)."], "quench_ps": 13.8, "partly_crystallised": false, "density_g_cm3": 4.55, "optical_permittivity_zz": 3.179, "gap_ev": {"r2scan": 4.512, "hse06": 5.646, "dielectric_dependent_pbe0": 6.978, "dielectric_dependent_pbe0_with_vibrations": 6.435}, "cations": {"La": {"anions_around": 7.167, "median_bond_angstrom": 2.53}, "Si": {"anions_around": 4.0, "median_bond_angstrom": 1.628}}, "largest_force_left_ev_angstrom": 0.042, "structure_from_learned_potential": {"lattice_angstrom": [[11.354, 0.0, 0.0], [0.0, 11.354, 0.0], [0.0, 0.0, 11.354]], "sites_fractional": [["La", 0.0711, 0.3019, 0.4969], ["La", 0.2618, 0.7314, 0.3368], ["La", 0.7741, 0.0438, 0.1319], ["Si", 0.2145, 0.453, 0.6821], ["Si", 0.2787, 0.3512, 0.0444], ["O", 0.7048, 0.9385, 0.6596], ["O", 0.3941, 0.8937, 0.3452], ["La", 0.5882, 0.5313, 0.3333], ["O", 0.5206, 0.4125, 0.5093], ["O", 0.9699, 0.1498, 0.38], ["O", 0.3563, 0.0733, 0.1936], ["O", 0.1653, 0.4294, 0.9954], ["O", 0.8691, 0.1181, 0.9616], ["La", 0.1433, 0.0889, 0.217], ["O", 0.2544, 0.3432, 0.6063], ["O", 0.2398, 0.1521, 0.7631], ["O", 0.6358, 0.3842, 0.1569], ["O", 0.1051, 0.8464, 0.005], ["Si", 0.049, 0.8367, 0.1374], ["O", 0.1237, 0.6406, 0.8765], ["Si", 0.7502, 0.8042, 0.3104], ["O", 0.2327, 0.294, 0.1651], ["La", 0.022, 0.5265, 0.2151], ["O", 0.766, 0.8878, 0.8826], ["Si", 0.1982, 0.04, 0.6804], ["O", 0.3111, 0.7709, 0.7486], ["Si", 0.3647, 0.5798, 0.1044], ["Si", 0.3425, 0.8393, 0.6248], ["O", 0.7836, 0.3163, 0.835], ["O", 0.4756, 0.7995, 0.5993], ["O", 0.918, 0.8692, 0.7137], ["O", 0.991, 0.7111, 0.1532], ["O", 0.1087, 0.085, 0.5815], ["O", 0.5257, 0.1338, 0.4458], ["O", 0.5699, 0.9989, 0.2387], ["Si", 0.1703, 0.5105, 0.8742], ["Si", 0.9609, 0.7189, 0.4373], ["O", 0.7729, 0.9247, 0.3886], ["O", 0.3616, 0.0284, 0.9148], ["O", 0.6121, 0.1443, 0.0151], ["Si", 0.8231, 0.3416, 0.7009], ["O", 0.8577, 0.4383, 0.0717], ["O", 0.4586, 0.6177, 0.2055], ["O", 0.1443, 0.9391, 0.7647], ["La", 0.4906, 0.6572, 0.7778], ["La", 0.298, 0.8328, 0.9534], ["Si", 0.2679, 0.1336, 0.9044], ["O", 0.1451, 0.1221, 0.9775], ["La", 0.5424, 0.2086, 0.2485], ["O", 0.0023, 0.8456, 0.4826], ["O", 0.9132, 0.6537, 0.5615], ["La", 0.0968, 0.7363, 0.6818], ["O", 0.1043, 0.4203, 0.7794], ["O", 0.9257, 0.2593, 0.6506], ["O", 0.2422, 0.7953, 0.5358], ["O", 0.398, 0.6464, 0.9823], ["O", 0.7479, 0.7069, 0.7197], ["Si", 0.7787, 0.8505, 0.7453], ["Si", 0.8982, 0.2426, 0.2902], ["Si", 0.8024, 0.6029, 0.6349], ["O", 0.4074, 0.3605, 0.3079], ["O", 0.2982, 0.4988, 0.7974], ["O", 0.2359, 0.6078, 0.1554], ["O", 0.6523, 0.5331, 0.9796], ["O", 0.2273, 0.2152, 0.3758], ["La", 0.571, 0.9354, 0.4627], ["Si", 0.6171, 0.4383, 0.607], ["La", 0.9801, 0.9681, 0.9018], ["O", 0.524, 0.1956, 0.7634], ["O", 0.8531, 0.4867, 0.6995], ["O", 0.3296, 0.9866, 0.6328], ["O", 0.9695, 0.958, 0.137], ["O", 0.97, 0.2239, 0.1657], ["O", 0.33, 0.2589, 0.9493], ["O", 0.7218, 0.5899, 0.1906], ["O", 0.7499, 0.8379, 0.172], ["O", 0.1708, 0.5601, 0.6049], ["O", 0.427, 0.8564, 0.1178], ["La", 0.9535, 0.2901, 0.9616], ["La", 0.9065, 0.0131, 0.5326], ["La", 0.4281, 0.2262, 0.5875], ["Si", 0.7232, 0.4831, 0.0957], ["O", 0.1764, 0.4342, 0.342], ["O", 0.6899, 0.5573, 0.5553], ["O", 0.7635, 0.1968, 0.2763], ["O", 0.9235, 0.3722, 0.3452], ["O", 0.3864, 0.4397, 0.0667], ["O", 0.7103, 0.33, 0.6112], ["La", 0.6019, 0.7352, 0.0711], ["La", 0.5736, 0.0196, 0.8551], ["O", 0.1562, 0.8701, 0.2297], ["La", 0.5821, 0.3268, 0.9128], ["O", 0.8498, 0.709, 0.3509], ["Si", 0.2692, 0.3339, 0.3066], ["Si", 0.4327, 0.9556, 0.2204], ["O", 0.5659, 0.4649, 0.7358], ["O", 0.6237, 0.7489, 0.3501], ["O", 0.5298, 0.8157, 0.8854], ["O", 0.0683, 0.6469, 0.3826]]}, "structure_after_r2scan": {"lattice_angstrom": [[11.339, -0.124, 0.318], [-0.124, 11.433, 0.123], [0.318, 0.123, 11.312]], "sites_fractional": [["La", 0.0719, 0.3094, 0.4965], ["La", 0.2635, 0.7231, 0.333], ["La", 0.7866, 0.0402, 0.1582], ["Si", 0.1994, 0.4439, 0.6897], ["Si", 0.2774, 0.354, 0.0375], ["O", 0.7113, 0.9407, 0.666], ["O", 0.4022, 0.8778, 0.3315], ["La", 0.5877, 0.5341, 0.3286], ["O", 0.53, 0.4055, 0.5072], ["O", 0.9674, 0.1517, 0.3863], ["O", 0.3629, 0.0677, 0.1969], ["O", 0.1608, 0.4322, 0.0088], ["O", 0.8604, 0.1019, 0.9671], ["La", 0.151, 0.088, 0.2214], ["O", 0.2558, 0.3444, 0.6118], ["O", 0.2427, 0.1456, 0.7546], ["O", 0.6438, 0.3903, 0.1618], ["O", 0.1128, 0.8461, 0.9978], ["Si", 0.0628, 0.837, 0.1364], ["O", 0.0886, 0.625, 0.8805], ["Si", 0.7499, 0.7983, 0.3112], ["O", 0.2433, 0.2889, 0.1616], ["La", 0.0257, 0.5278, 0.2079], ["O", 0.7558, 0.868, 0.8939], ["Si", 0.1904, 0.0392, 0.673], ["O", 0.2984, 0.7737, 0.7517], ["Si", 0.3771, 0.583, 0.0936], ["Si", 0.3296, 0.8366, 0.6215], ["O", 0.7832, 0.3153, 0.8445], ["O", 0.4629, 0.798, 0.5879], ["O", 0.913, 0.858, 0.7204], ["O", 0.9995, 0.7136, 0.1577], ["O", 0.1038, 0.0917, 0.5797], ["O", 0.5178, 0.1313, 0.4567], ["O", 0.5782, 0.0068, 0.2469], ["Si", 0.1521, 0.5053, 0.8815], ["Si", 0.9607, 0.7215, 0.4333], ["O", 0.773, 0.9226, 0.3817], ["O", 0.3515, 0.0339, 0.9201], ["O", 0.6007, 0.1654, 0.0328], ["Si", 0.8224, 0.3504, 0.7089], ["O", 0.8716, 0.4383, 0.0736], ["O", 0.4637, 0.6169, 0.1969], ["O", 0.1284, 0.9387, 0.7569], ["La", 0.4878, 0.6667, 0.7584], ["La", 0.3137, 0.8328, 0.9612], ["Si", 0.2601, 0.1364, 0.8984], ["O", 0.1332, 0.1264, 0.9716], ["La", 0.546, 0.2139, 0.2526], ["O", 0.0032, 0.8501, 0.468], ["O", 0.9081, 0.663, 0.5636], ["La", 0.0863, 0.724, 0.6899], ["O", 0.0976, 0.3987, 0.8007], ["O", 0.9292, 0.2765, 0.6549], ["O", 0.2347, 0.781, 0.5371], ["O", 0.4253, 0.6493, 0.9718], ["O", 0.7321, 0.706, 0.7224], ["Si", 0.7708, 0.8458, 0.7517], ["Si", 0.8999, 0.2429, 0.2965], ["Si", 0.7955, 0.6064, 0.6384], ["O", 0.412, 0.3673, 0.3011], ["O", 0.2785, 0.5088, 0.7947], ["O", 0.247, 0.6245, 0.1347], ["O", 0.6737, 0.5308, 0.9754], ["O", 0.2251, 0.2219, 0.3731], ["La", 0.5673, 0.938, 0.4592], ["Si", 0.6164, 0.4379, 0.6083], ["La", 0.9748, 0.9545, 0.9072], ["O", 0.5272, 0.1918, 0.7766], ["O", 0.8455, 0.4959, 0.7086], ["O", 0.3178, 0.9819, 0.6184], ["O", 0.9825, 0.9547, 0.1476], ["O", 0.9679, 0.2153, 0.168], ["O", 0.3189, 0.2663, 0.9345], ["O", 0.7322, 0.5958, 0.1822], ["O", 0.7497, 0.8353, 0.1715], ["O", 0.1341, 0.5368, 0.6124], ["O", 0.4675, 0.877, 0.0962], ["La", 0.9513, 0.2777, 0.9629], ["La", 0.9065, 0.0058, 0.5348], ["La", 0.4306, 0.225, 0.6051], ["Si", 0.7373, 0.4854, 0.0943], ["O", 0.1857, 0.4431, 0.3275], ["O", 0.6895, 0.5592, 0.5577], ["O", 0.7631, 0.1996, 0.2904], ["O", 0.93, 0.3725, 0.3431], ["O", 0.3873, 0.4429, 0.0534], ["O", 0.7113, 0.3353, 0.6228], ["La", 0.6279, 0.7341, 0.0416], ["La", 0.5749, 0.0306, 0.8821], ["O", 0.1768, 0.868, 0.2151], ["La", 0.5799, 0.3371, 0.9205], ["O", 0.8506, 0.7088, 0.3512], ["Si", 0.2739, 0.3383, 0.2995], ["Si", 0.4468, 0.9559, 0.2138], ["O", 0.5511, 0.4647, 0.7345], ["O", 0.6242, 0.742, 0.3607], ["O", 0.5238, 0.827, 0.8589], ["O", 0.0671, 0.6452, 0.3819]]}, "run_times": ["r²SCAN and HSE06 on the channel's crystal in our DFT code (4 atoms): 11 s on 16 vCPUs (Intel Xeon).", "melt, quench and vibrations of the glass with PET-MAD, 6 runs (99 atoms): 2,179 to 2,580 s each on 4 vCPUs (AMD EPYC).", "r²SCAN relaxation of the glass in our DFT code, 6 runs (99 atoms): 121 to 336 s each on 16 vCPUs (AMD EPYC, Intel Xeon).", "levels of the glass in our DFT code, once with HSE06 and twice with dielectric-dependent PBE0, 6 runs (99 atoms): 197 to 767 s each on 16 vCPUs (AMD EPYC, Intel Xeon).", "melt and quench of the insulator on the channel with PET-MAD, 10 runs (287 atoms): 859 to 2,000 s each on 16 vCPUs (AMD EPYC, Intel Xeon).", "r²SCAN relaxation of the stack in our DFT code, 10 runs (377 atoms): 502 to 1,003 s each on 16 vCPUs (AMD EPYC, Intel Xeon)."]}